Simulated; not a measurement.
{"formula": "KZn4SbO7", "space_group": "P6_3mc", "property": "Mössbauer parameters", "of": {"nucleus": "121Sb"}, "method": {"name": "r²SCAN", "program": "dft", "known_error": "In our tests its isomer shifts missed 16 measured ones by 0.5 mm/s on average, and its quadrupole couplings missed 83 measured ones of various elements, three of them Sb's, by 10% in the median."}, "notes": ["The parameters are for atoms at rest. Velocities are for the γ ray of 37.13 keV. The coupling is eQVzz, for the ground level's tabulated quadrupole moment Q of −543 mb (Stone, IAEA, INDC(NDS)-0833, 2021).", "The isomer shift is against InSb, from the density at the nucleus by a straight line that is fitted to the measured shifts of 16 sites. In our tests that line put InSb itself at +0.47 mm/s, and not at zero. How well it ranks similar crystals hasn't been tested.", "Spin–orbit coupling is left out, which can move the gradients at and beside Sb. In our tests it moved some heavy elements' by next to nothing, and Bi's in Bi₂Se₃ by over half.", "The remaining notes are on the crystal's structure and ground state.", "The gap of an oxide of Zn, Cd, In or tetravalent Sn in r²SCAN is often half the real one."], "structure": {"cell": {"a": 6.134, "c": 9.957}, "sites": [["K", "2b", "1/3", "2/3", 0], ["Zn", "2a", 0, 0, 0.0693], ["Zn", "6c", 0.1733, 0.8267, 0.3153], ["Sb", "2b", "1/3", "2/3", 0.6271], ["O", "2a", 0, 0, 0.2643], ["O", "6c", 0.1783, 0.8217, 0.5111], ["O", "6c", 0.4883, 0.5117, 0.7419]], "relaxed_in": "r²SCAN", "starting_structure": "a measured one from the Crystallography Open Database"}, "values": {"sites": {"Sb": {"isomer_shift_mm_per_s": 7.83, "quadrupole_coupling_mm_per_s": -0.29, "Vzz_1e21_V_per_m2": 0.66, "asymmetry": 0, "Vzz_axis": "along c"}}}, "ground_state": {"method": "r²SCAN", "program": "dft", "energy_above_hull_meV_per_atom": 0, "magnetic_order": "none"}, "notes_on_the_results": {"notes": ["By Löwdin's projections, Sb's valence shell holds 1.00 s and 1.77 p electrons, of which the p orbital along the axis of Vzz holds 0.59 electrons, and the two across it 0.59 each on average. These counts move charge from anions to cations, so they compare only between sites with like neighbours, and to about 0.03 electron. In our tests an imbalance of under 0.2 electron followed the gradient poorly. In a few test crystals an s electron was worth about −19 mm/s of shift, and a p electron +1."]}, "run_times": {"this_property": ["r²SCAN single point with electric field gradients (26 atoms, 144 k-points): 27 s on 4 vCPUs (AMD EPYC).", "r²SCAN single point (26 atoms, 144 k-points): 32 s on 4 vCPUs (AMD EPYC).", "Together these used 3.9 vCPU-minutes."]}}